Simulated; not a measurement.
{"formula": "EuV2O6(IO3)", "space_group": "Pbcm", "property": "electric field gradients and quadrupole couplings", "method": {"name": "r²SCAN", "program": "dft", "known_error": "In our tests on 74 crystals, none a known magnet or with a U, 83 quadrupole couplings lay typically 10% from the measured ones, but small ones can be far off, and in four salts with nearly degenerate d orbitals Fe's Mössbauer splittings were mostly 1.6 to 3 times too large."}, "notes": ["The gradients are for atoms at rest. Vzz is the tensor's principal value of largest size. A coupling is the size of eQVzz/h, for the isotope's tabulated quadrupole moment Q (Stone, IAEA, INDC(NDS)-0833, 2021). A site's number counts its element's sites in the structure's order.", "Spin–orbit coupling is left out, which can move the gradients at and beside Eu and I. In our tests it moved some heavy elements' by next to nothing, and Bi's in Bi₂Se₃ by over half.", "The remaining notes are on the crystal's structure and ground state.", "r²SCAN puts Eu's filled 4f levels too high, which narrows the gap of a compound of divalent Eu or closes it, and its volume can be 5% too small. It also binds trivalent Eu too weakly, by about 0.6 eV for each Eu atom beyond its usual error, in our test against measurement.", "Beside the open 4f shell of trivalent Ce, Eu or Yb, the gap in r²SCAN usually opens at the 4f levels, and was 4 to 8 times too narrow in our tests on five oxides.", "r²SCAN can choose the wrong magnetic order, or give one to a crystal that really has none."], "caution": "Some of these results are doubtful; see the notes after them.", "values": {"sites": {"Eu": {"Vzz_1e21_V_per_m2": null}, "V1": {"Vzz_1e21_V_per_m2": 3.76, "asymmetry": 0.23, "isotope": "51V", "quadrupole_coupling_size_MHz": 4.72, "highest_NQR_line_MHz": 1.01}, "V2": {"Vzz_1e21_V_per_m2": -4.75, "asymmetry": 0.18, "isotope": "51V", "quadrupole_coupling_size_MHz": 5.97, "highest_NQR_line_MHz": 1.28}, "I": {"Vzz_1e21_V_per_m2": -52.7, "asymmetry": 0.07, "Vzz_axis": "along b", "isotope": "127I", "quadrupole_coupling_size_MHz": 877, "highest_NQR_line_MHz": 263}, "O1": {"Vzz_1e21_V_per_m2": -4.92, "asymmetry": 0.8, "isotope": "17O", "quadrupole_coupling_size_MHz": 3.05, "highest_NQR_line_MHz": 0.833}, "O2": {"Vzz_1e21_V_per_m2": -3.6, "asymmetry": 0.59, "isotope": "17O", "quadrupole_coupling_size_MHz": 2.23, "highest_NQR_line_MHz": 0.631}, "O3": {"Vzz_1e21_V_per_m2": -2.94, "asymmetry": 0.16, "isotope": "17O", "quadrupole_coupling_size_MHz": 1.82, "highest_NQR_line_MHz": 0.543}, "O4": {"Vzz_1e21_V_per_m2": 14.0, "asymmetry": 0.16, "isotope": "17O", "quadrupole_coupling_size_MHz": 8.68, "highest_NQR_line_MHz": 2.59}, "O5": {"Vzz_1e21_V_per_m2": -3.97, "asymmetry": 0.99, "isotope": "17O", "quadrupole_coupling_size_MHz": 2.46, "highest_NQR_line_MHz": 0.651}, "O6": {"Vzz_1e21_V_per_m2": 13.4, "asymmetry": 0.16, "isotope": "17O", "quadrupole_coupling_size_MHz": 8.27, "highest_NQR_line_MHz": 2.47}, "O7": {"Vzz_1e21_V_per_m2": -4.42, "asymmetry": 0.42, "isotope": "17O", "quadrupole_coupling_size_MHz": 2.74, "highest_NQR_line_MHz": 0.795}}}, "structure": {"cell": {"a": 6.971, "b": 14.329, "c": 7.187}, "sites": [["Eu", "4d", 0.1499, 0.0463, 0.25], ["V", "4c", 0.4642, 0.25, 0], ["V", "4d", 0.1765, 0.7708, 0.25], ["I", "4d", 0.2962, 0.4446, 0.25], ["O", "4c", 0.7422, 0.25, 0], ["O", "4d", 0.0066, 0.6921, 0.25], ["O", "4d", 0.0779, 0.8754, 0.25], ["O", "4d", 0.4721, -0.0012, 0.25], ["O", "4d", 0.4672, 0.7795, 0.25], ["O", "8e", 0.1733, 0.5122, 0.0691], ["O", "8e", 0.3297, 0.1575, 0.0454]], "relaxed_in": "r²SCAN", "starting_structure": "a measured one from the Crystallography Open Database"}, "ground_state": {"method": "r²SCAN", "program": "dft", "energy_above_hull_meV_per_atom": 8, "magnetic_order": "ferromagnetic", "kind_of_order_is_decided_in_this_method": false}, "notes_on_the_results": {"notes": ["In 10²¹ V/m², Vzz comes out as −5.4 (asymmetry 0.42) at Eu. That isn't given as a value, since the f shell isn't half full, and this calculation can't be relied on for which of its orbitals are filled.", "Among the atoms of I, Vzz lies along 2 different directions.", "By Löwdin's projections, I's p orbital along the axis of Vzz holds 1.13 electrons, and the two across it 0.83 each on average. These counts move charge from anions to cations, so they compare only between sites with like neighbours, and to about 0.03 electron. In our tests such counts followed large changes of a gradient, but not always those of about 10%.", "The gradients are those of the magnetic state, whose order, uneven filling of the orbitals or slight distortion can give a site a gradient or an asymmetry that the structure's symmetry forbids. Where it makes a site's atoms differ, the largest is given. Vzz runs from +12.8 to +13.4 at O6 and from −4.42 to −4.21 at O7. An NQR line leaves out the hyperfine field of that order, which would split it.", "Where the asymmetry is near 1, Vzz's sign and axis say little.", "The remaining notes are on the crystal's structure and ground state.", "Its Eu has a moment of about 6 μB, which marks it as trivalent, or nearly so. The real trivalent ion has no moment in its ground state, since its orbital moment, which is left out here, cancels its spin. r²SCAN also puts its one empty majority-spin 4f level at or just above the Fermi level, which closes any real gap or makes it far too narrow.", "The magnetic order is undecided, since the lowest states are too close to rank with confidence.", "A distortion to a lower symmetry shifts atoms by up to 0.03 Å, which is averaged out in the structure that is given.", "The ground state's band edges weren't searched for again with spin–orbit coupling, so its gap with that may be too wide."]}, "run_times": {"this_property": ["r²SCAN single point with electric field gradients, with its SCF unconverged (104 atoms, 32 k-points, spin-polarised): 40 min on 16 vCPUs (AMD EPYC).", "r²SCAN single point with electric field gradients (104 atoms, 32 k-points, spin-polarised): 42 min on 16 vCPUs (Intel Xeon).", "r²SCAN single point, with its SCF unconverged (104 atoms, 32 k-points, spin-polarised): 72 min on 16 vCPUs (Intel Xeon).", "r²SCAN single point (104 atoms, 32 k-points, spin-polarised): 60 min on 32 vCPUs (Intel Xeon).", "Together these used 73 vCPU-hours."]}}